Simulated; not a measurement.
{"formula": "ZnCoSi2O6", "space_group": "Pbca", "property": "effective masses", "method": {"name": "r²SCAN+U without spin–orbit coupling or phonons, as the bare bands' conductivity masses, averaged over each edge's carriers at 300 K", "program": "The DFT code and BoltzTraP2 26.3.1"}, "notes": ["A carrier's mass is the harmonic mean over directions.", "The distance to the next band is the least at one k-point, among the states within 0.1 eV of the edge.", "The moments are held in their order, which a real crystal may have lost at 300 K. Another order, even of nearly the same energy, can halve or double a heavy mass.", "Values are capped at 50 mₑ. A heavier mass is only rough, and the interpolation's noise can make it far too light.", "These masses can depend strongly on the U, and with the same U two codes differed by a quarter in one of our tests. Real carriers in such a crystal may hop as small polarons, which are left out.", "Coordinates of k are in the reciprocal axes of the conventional cell.", "The remaining notes are on the crystal's structure and ground state.", "In our tests on oxides, the gap in r²SCAN with a U missed measured ones by 0.5 eV on average, and was about as often too wide as too narrow.", "r²SCAN+U can choose the wrong magnetic order, or give one to a crystal that really has none."], "caution": "Some of these results are doubtful; see the notes after them.", "structure": {"cell": {"a": 5.198, "b": 18.302, "c": 8.938}, "sites": [["Zn", "8c", 0.1274, 0.1242, 0.1523], ["Co", "8c", 0.1367, 0.1232, 0.5126], ["Si", "8c", 0.0543, 0.7284, 0.6595], ["Si", "8c", 0.2043, 0.0269, 0.8357], ["O", "8c", 0.041, 0.6832, 0.1611], ["O", "8c", 0.0574, 0.691, 0.4976], ["O", "8c", 0.098, 0.5523, 0.698], ["O", "8c", 0.1722, 0.1971, 0.73], ["O", "8c", 0.1917, 0.5675, 0.9822], ["O", "8c", 0.2052, 0.5618, 0.3401]], "relaxed_in": "r²SCAN+U (U = 2.3 eV on Co)", "starting_structure": "a calculated one from the Materials Project"}, "values": {"electron_mass_mₑ": "over 50", "electron_masses_by_direction_mₑ": {"along a": 44, "along c": "over 50", "along b": "over 50"}, "electron_density_of_states_mass_mₑ": 22, "effective_density_of_conduction_states_at_300_K_per_cm3": 2.6e+21, "conduction_bottom_at": "zone-boundary point k = (0.5, 0, 0)", "distance_to_the_next_conduction_band_of_its_spin_eV": 0.0, "hole_mass_mₑ": 25, "hole_masses_by_direction_mₑ": {"along c": 16, "along a": 23, "along b": "over 50"}, "hole_density_of_states_mass_mₑ": 13, "effective_density_of_valence_states_at_300_K_per_cm3": 1.2e+21, "valence_top_at": "Γ", "distance_to_the_next_valence_band_of_its_spin_eV": 0.0}, "ground_state": {"method": "r²SCAN+U", "program": "dft", "energy_above_hull_meV_per_atom": 25, "magnetic_order": "antiferromagnetic", "kind_of_order_is_decided_in_this_method": false}, "notes_on_the_results": {"notes": ["Electrons, whose edge lies at the zone-boundary point k = (0.5, 0, 0): 44.0 mₑ along a, 140 along c and 310 along b, with a harmonic mean of 91. Their density-of-states mass, with all bands and valleys, is 21.9 mₑ. At the edge's own wavevector, the next band of its spin lies 0.01 eV higher. Among the states within 0.1 eV of the edge, that vertical distance falls to zero.", "Holes, whose edge lies at Γ: 16.5 mₑ along c, 23.0 along a and 69 along b, with a harmonic mean of 25.3. Their density-of-states mass, with all bands and valleys, is 13.1 mₑ. At the edge's own wavevector, the next band of its spin lies 0.03 eV lower. Among the states within 0.1 eV of the edge, that vertical distance falls to zero.", "The remaining notes are on the crystal's structure and ground state.", "Started from a learned potential's guess instead, DFT relaxes the crystal into another form, with space group Pbca and 11.04 Å³ per atom, which is 10 meV per atom lower.", "Another structure of this formula, one from the Materials Project in space group C2/c, lies 13 meV per atom below the crystal.", "The magnetic order is undecided, since the lowest states are too close to rank with confidence."], "on_the_method": {"known_error": "We have no test on magnets or on bands as narrow as its electrons' and holes', whose masses depend strongly on the functional and the U, and whose real carriers often hop as small polarons."}}, "run_times": {"this_property": ["r²SCAN+U single point with band energies, 8 runs (80 atoms, 48 k-points, spin-polarised): from 3.0 min (bands at 22 k-points) to 15 min (bands at 108 k-points) on 16 vCPUs, summing to 77 min.", "BoltzTraP2, band interpolation and Boltzmann transport (80 atoms, 34 bands, 71 irreducible k-points): 7 s on 4 vCPUs (AMD EPYC).", "Together these used 21 vCPU-hours."]}}